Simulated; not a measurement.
{"formula": "Y3Sc2Al3O12", "space_group": "Ia-3d", "property": "relaxed structure and ground state", "method": {"name": "BLYP", "program": "dft", "in_general": "The crystal is relaxed with density functional theory in a plane-wave PAW code, using BLYP, a GGA functional, with spin. DFT starts from a learned potential's guess (PET-MAD or PET-OMat) where that lies near the starting structure, and from the starting structure too where the guess goes far. A few collinear magnetic orders are tried wherever a moment survives, and the relaxation keeps the starting symmetry unless such an order lowers it. All this is at 0 K, for perfectly ordered crystals, without zero-point energy, spin–orbit coupling, a Hubbard U or long-range dispersion forces."}, "values": {"volume_Å3_per_atom": 12.28, "density_g_per_cm3": 4.26, "formation_energy_eV_per_atom": -3.59, "band_gap_eV": 4.34, "least_direct_gap_eV": 4.34, "magnetic_order": "none"}, "structure": {"cell": {"a": 12.524}, "sites": [["Y", "24c", 0.125, 0, 0.25], ["Sc", "16a", 0, 0, 0], ["Al", "24d", 0.375, 0, 0.25], ["O", "96h", 0.0312, 0.0557, 0.657]], "relaxed_in": "BLYP", "starting_structure": "a calculated one from the Materials Project", "before_relaxation": {"space_group": "Ia-3d", "cell": {"a": 12.447}, "sites": [["Y", "24c", 0.125, 0, 0.25], ["Sc", "16a", 0, 0, 0], ["Al", "24d", 0.375, 0, 0.25], ["O", "96h", 0.0313, 0.0565, 0.6568]]}}, "notes_on_the_results": {"notes": ["Relaxed Y₃Sc₂Al₃O₁₂: space group Ia-3d, 80 atoms in the primitive cell, 12.28 Å³ per atom, 4.26 g/cm³", "Neighbours: Y has 8 O (4 at 2.38 and 4 at 2.50 Å). Sc has 6 O at 2.12 Å [ScO₆ octahedron, angles 86 to 94°]. Al has 4 O at 1.79 Å [AlO₄ tetrahedron, angles 98 to 115°]. O has 1 Al at 1.79 Å, 1 Sc at 2.12 Å (Al–O–Sc 126°) and 2 Y at 2.38 and 2.50 Å. The shortest Y–Al distance is 3.13 Å, Y–Sc 3.50 Å, Sc–Al 3.50 Å, Y–Y 3.83 Å and Al–Al 3.83 Å.", "Formation energy: −3.590 eV per atom, from hcp Y (space group P6_3/mmc), hcp Sc (space group P6_3/mmc), fcc Al (space group Fm-3m) and O₂ molecules.", "Magnetism: no moments survive from a start with parallel spins.", "Band gap (BLYP): 4.34 eV, direct, at Γ."]}, "run_times": {"this_calculation": ["The learned potential PET-MAD, first guess at the structure, which DFT may not use (80 atoms): 20 s on 4 vCPUs (AMD EPYC).", "BLYP single point, 2 runs (80 atoms): 13 s (4×4×4 k-mesh) and 17 s (3×3×3 k-mesh, spin-polarised) on 16 vCPUs (AMD EPYC).", "BLYP relaxation (80 atoms, 3×3×3 k-mesh, 6 steps): 15 s on 16 vCPUs (AMD EPYC).", "BLYP single point with band energies, 3 runs (80 atoms, 3×3×3 k-mesh): from 12 s (bands at 2 k-points) to 15 s (bands at 8 k-points) on 16 vCPUs (AMD EPYC), summing to 41 s.", "Together these used 24 vCPU-minutes."]}}